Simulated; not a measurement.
{"formula": "Ca3Al3P", "space_group": "P2_1/m", "property": "orbital make-up of the electronic states", "method": {"name": "r²SCAN, with Löwdin's projections of the states", "program": "our DFT code", "known_error": "In our tests on 61 crystals, our DFT code and VASP agreed within 0.05 eV on a centre and 1 point on a share nine times in ten, but another choice of orbitals often changes a share by 10 to 60% of itself, and typically moves a centre by 0.1 eV, or by 0.3 for an early metal's d and 0.7 for a metal's p."}, "notes": ["Our DFT code projects the states on free atoms' orbitals, made orthogonal by Löwdin's method, and our own script averages over energy, so counts and shares are approximate.", "A shell's centre is the mean energy of the middle 80% of its filled states, over all its element's atoms, and its marks are the means around their 10% and 90% points. Its count includes its share of the bonds, so a formally empty shell has one too.", "Energies are from the Fermi level, and states are counted down to −17 eV. A shell may have gaps between its marks, so its centre is a mean and needn't be a level. Weight in a distant band can pull a mark far out, and the centre too.", "Densities of states are of both spins, and are converged to about 5%, except beside narrow peaks and in dips. Those at the Fermi level are averaged over about 0.1 eV, so beside a steep edge they take in its tail.", "The rest of the states lies in shells that aren't named, such as most elements' outer s, or in no orbital, as between the atoms. Most metals' empty p shells aren't projected on, so their neighbours' counts and shares take in part of that weight.", "The empty d shell of Ca is projected on for the shares, and not for the counts.", "The d shell of Ca is wide enough to take in part of the neighbours' states, so its weight at the Fermi level can be too high."], "structure": {"cell": {"a": 7.232, "b": 4.401, "c": 11.255, "beta": 106.64}, "sites": [["Ca", "2e", 0.053, 0.25, 0.1377], ["Ca", "2e", 0.5605, 0.25, 0.1304], ["Ca", "2e", 0.5695, 0.25, 0.6452], ["Al", "2e", 0.0831, 0.25, 0.6658], ["Al", "2e", 0.1542, 0.25, 0.4345], ["Al", "2e", 0.7688, 0.25, 0.4205], ["P", "2e", 0.7151, 0.25, 0.9173]], "relaxed_in": "r²SCAN", "starting_structure": "a calculated one from the Open Quantum Materials Database"}, "values": {"filled_shells": {"Al 3p": {"electrons_per_atom": 2.5, "centre_eV": null, "lower_mark_eV": null, "upper_mark_eV": -0.5}, "P 3p": {"electrons_per_atom": 4.9, "centre_eV": -2.44, "lower_mark_eV": -3.3, "upper_mark_eV": -1.8}}, "states_at_the_fermi_level_per_eV_per_atom": 0.29, "mean_states_per_eV_per_atom_in_ranges_from_the_fermi_level": {"−1.5 to 0 eV": 0.33, "−0.3 to 0 eV": 0.26, "0 to 0.3 eV": 0.38, "0 to 1.5 eV": 0.42}, "shares_at_the_fermi_level_percent": {"Al 3p": 56, "Ca 3d": 27, "P 3p": 5, "the rest": 12}, "states_at_the_fermi_level_per_eV_per_atom_of_its_element": {"Ca 3d": 0.19, "Al 3p": 0.38, "P 3p": 0.099}}, "ground_state": {"method": "r²SCAN", "program": "our DFT code", "energy_above_hull_meV_per_atom": 81, "magnetic_order": "none"}, "notes_on_the_results": {"notes": ["Part of Al 3p lies far down, among the s bands, which pull its lower mark down to −6.9 eV, and can pull its centre too, which comes out at −2.82 eV, so neither is given as a value.", "Within 1.5 eV of the Fermi level the density of states, per eV and atom and averaged over about 0.1 eV, is highest (0.64) at the upper end of that range. Within 1.5 eV of the Fermi level it is lowest (0.24) at +0.50 eV."]}, "run_times": {"this_property": ["Our DFT code, r²SCAN single point with density of states, 2 runs (14 atoms, 160 k-points, 900-point k-mesh for the density of states): 57 to 73 s each on 16 vCPUs (Intel Xeon).", "Of these, the runs added for the analysis of the shells (methods run: r²SCAN) used 15 vCPU-minutes.", "Of these, the runs added for the analysis of the Fermi level (methods run: r²SCAN) used 19 vCPU-minutes.", "A calculation may also rest on runs that weren't added for it."]}}